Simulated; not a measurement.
{"material": "amorphous Lu₀.₈Sc₀.₂O₁.₅ on GaN", "family": "amorphous insulators on GaN and silicon carbide", "design": {"channel": "GaN", "host": "Lu", "guest": "Sc", "share": 0.2, "nitrogen": 0}, "what": "one cell of amorphous Lu₀.₈Sc₀.₂O₁.₅", "formula": "Lu32Sc8O60", "method": "Quenched from the melt with the learned potential PET-MAD, which also gave the vibrations, and relaxed with its cell in r²SCAN (our DFT code). The gap with vibrations is from one snapshot, so its difference from the gap at rest is noisy. A gap is at Γ. It passes over one filled level for every 20 anions, and up to as many empty ones that are spread over fewer than ten atoms. The optical permittivity is from r²SCAN in VASP.", "check_against_measurements": {"summary": "Barriers for holes were compared with 18 photoemission values from three groups, mostly of simple oxides on GaN. A change of insulator within one group's values was 0.63 eV off, against 1.03 eV for predicting no change, but among the metal oxides alone it was hardly better than predicting no change. Barriers for electrons failed the same check (1.6 eV off, no better than no change), and oxynitrides, the interface's own dipole and the other properties are unchecked.", "properties": {"barrier for holes": {"bar": "missed, with an error in a change of 0.63 eV, where 0.5 was allowed and predicting no change gives 1.03", "least_change_taken_as_resolved": "0.65 eV"}}, "failed": {"barrier for electrons": "an error in a change of 1.63 eV, against a bar of 0.50 and 1.60 for predicting no change"}}, "known_limit": "Against 12 measured cases on GaN and SiC, ten of this method's conduction edges were within about 0.8 eV, as often high as low. MgO's was about 3 eV too low, and that of an oxide of Al and Ti 1.5 eV too high. So a change in the barrier for electrons between insulators was no better than predicting none.", "caveats": ["By our own rule, a cell is partly crystallised if its cations' strongest Bragg peak is over half a perfect crystal's. Glassy ones have 0.15 to 0.4 of it, and some lie between.", "The hybrid's gaps of these glasses can miss those of real films by about 2 eV either way. Silica's is 9.9 eV against a measured 8.9 (Afanas'ev and Stesmans, 2000), and MgO's barriers on GaN are 2.3 eV for holes and 0.1 for electrons, against a measured 1.2 and 2.8 (Supardan and colleagues, 2019)."], "quench_ps": 13.8, "partly_crystallised": false, "density_g_cm3": 8.229, "optical_permittivity_zz": 3.719, "gap_ev": {"r2scan": 3.855, "hse06": 5.007, "dielectric_dependent_pbe0": 5.916, "dielectric_dependent_pbe0_with_vibrations": 5.613}, "cations": {"Lu": {"anions_around": 6.031, "median_bond_angstrom": 2.218}, "Sc": {"anions_around": 5.5, "median_bond_angstrom": 2.1}}, "largest_force_left_ev_angstrom": 0.025, "structure_from_learned_potential": {"lattice_angstrom": [[11.175, 0.0, 0.0], [0.0, 11.175, 0.0], [0.0, 0.0, 11.175]], "sites_fractional": [["O", 0.3961, 0.9582, 0.1357], ["Lu", 0.796, 0.1584, 0.7757], ["Lu", 0.3147, 0.0692, 0.9945], ["O", 0.2068, 0.7316, 0.0741], ["Lu", 0.51, 0.6203, 0.7048], ["O", 0.1433, 0.0055, 0.9554], ["Sc", 0.7657, 0.9245, 0.9842], ["Lu", 0.0526, 0.8455, 0.0344], ["O", 0.1346, 0.6985, 0.3552], ["Sc", 0.6707, 0.579, 0.4548], ["Lu", 0.4484, 0.3708, 0.5281], ["O", 0.9213, 0.556, 0.796], ["O", 0.1062, 0.9179, 0.2163], ["O", 0.9582, 0.0344, 0.3755], ["O", 0.0286, 0.2194, 0.2109], ["Lu", 0.1169, 0.5682, 0.1176], ["O", 0.1678, 0.2041, 0.432], ["O", 0.2971, 0.462, 0.1641], ["Lu", 0.7896, 0.6645, 0.201], ["O", 0.2787, 0.4325, 0.4278], ["O", 0.8547, 0.2585, 0.9896], ["Lu", 0.8971, 0.3948, 0.1299], ["O", 0.0023, 0.1673, 0.8303], ["O", 0.99, 0.7996, 0.5906], ["O", 0.7091, 0.7687, 0.0601], ["O", 0.3787, 0.7194, 0.357], ["O", 0.6958, 0.9251, 0.5126], ["O", 0.4674, 0.7711, 0.8217], ["O", 0.2719, 0.1809, 0.1919], ["Lu", 0.0568, 0.6703, 0.7214], ["Lu", 0.2746, 0.8258, 0.2342], ["Lu", 0.5609, 0.8479, 0.1685], ["O", 0.9559, 0.6799, 0.085], ["O", 0.5778, 0.3092, 0.9624], ["O", 0.6289, 0.1291, 0.6868], ["O", 0.7304, 0.1506, 0.4149], ["Lu", 0.507, 0.8229, 0.4738], ["O", 0.8276, 0.5892, 0.5487], ["Lu", 0.1885, 0.3399, 0.2774], ["Sc", 0.6127, 0.4787, 0.9658], ["O", 0.5553, 0.4636, 0.1403], ["O", 0.6138, 0.4645, 0.5979], ["O", 0.037, 0.4698, 0.2567], ["Lu", 0.151, 0.3615, 0.5687], ["Lu", 0.5681, 0.968, 0.7817], ["O", 0.8688, 0.006, 0.6925], ["Sc", 0.6355, 0.3653, 0.2693], ["Lu", 0.822, 0.6702, 0.9149], ["Lu", 0.3216, 0.3739, 0.799], ["O", 0.7801, 0.272, 0.2186], ["Lu", 0.0386, 0.9851, 0.7686], ["Lu", 0.0222, 0.8462, 0.4021], ["O", 0.6729, 0.5701, 0.8198], ["Lu", 0.6851, 0.1826, 0.0641], ["O", 0.5524, 0.9549, 0.3349], ["O", 0.7843, 0.5018, 0.3144], ["Lu", 0.0135, 0.1454, 0.0217], ["Sc", 0.4197, 0.3374, 0.0755], ["O", 0.7771, 0.5209, 0.045], ["O", 0.4254, 0.51, 0.9088], ["O", 0.6927, 0.9975, 0.145], ["O", 0.0512, 0.4219, 0.0156], ["Lu", 0.9021, 0.2203, 0.3733], ["Lu", 0.4478, 0.58, 0.2451], ["O", 0.8368, 0.3327, 0.7235], ["O", 0.6203, 0.7085, 0.5742], ["Lu", 0.3531, 0.6856, 0.9461], ["O", 0.1036, 0.5578, 0.5665], ["Lu", 0.2657, 0.6215, 0.4864], ["Lu", 0.2991, 0.0959, 0.5436], ["Sc", 0.134, 0.0798, 0.2956], ["Lu", 0.3208, 0.8638, 0.7225], ["Lu", 0.8016, 0.8329, 0.6379], ["Lu", 0.9832, 0.37, 0.844], ["O", 0.3981, 0.9985, 0.8491], ["O", 0.3729, 0.7363, 0.5924], ["O", 0.5349, 0.4647, 0.38], ["O", 0.3224, 0.2558, 0.9522], ["Lu", 0.7632, 0.9722, 0.3358], ["O", 0.4575, 0.9693, 0.5995], ["O", 0.8604, 0.7937, 0.3285], ["Lu", 0.9671, 0.5399, 0.4273], ["O", 0.6828, 0.0636, 0.9108], ["O", 0.6169, 0.6998, 0.3017], ["O", 0.3705, 0.4986, 0.6488], ["O", 0.918, 0.989, 0.0378], ["Lu", 0.4277, 0.0935, 0.2792], ["O", 0.5293, 0.2322, 0.1867], ["O", 0.4391, 0.7144, 0.113], ["O", 0.1882, 0.9871, 0.6547], ["O", 0.7238, 0.8354, 0.8172], ["Sc", 0.6015, 0.0864, 0.5226], ["O", 0.2804, 0.988, 0.3714], ["O", 0.1435, 0.4027, 0.7577], ["Sc", 0.7714, 0.4877, 0.6876], ["O", 0.2143, 0.7291, 0.8108], ["O", 0.9789, 0.3592, 0.4774], ["O", 0.9707, 0.8062, 0.8561], ["O", 0.3158, 0.2639, 0.639], ["O", 0.4604, 0.1859, 0.4508]]}, "structure_after_r2scan": {"lattice_angstrom": [[11.172, -0.071, -0.49], [-0.071, 11.065, -0.327], [-0.49, -0.327, 11.325]], "sites_fractional": [["O", 0.4067, 0.9835, 0.1069], ["Lu", 0.7581, 0.1789, 0.8238], ["Lu", 0.2803, 0.07, 0.9741], ["O", 0.1971, 0.7336, 0.081], ["Lu", 0.525, 0.6569, 0.7286], ["O", 0.1437, 0.9382, 0.8654], ["Sc", 0.7813, 0.896, 0.9081], ["Lu", 0.0563, 0.8281, 0.987], ["O", 0.1103, 0.7061, 0.3592], ["Sc", 0.6813, 0.5606, 0.4779], ["Lu", 0.4613, 0.3797, 0.5267], ["O", 0.9395, 0.5244, 0.8065], ["O", 0.1524, 0.9905, 0.1139], ["O", 0.9947, 0.0259, 0.3584], ["O", 0.0314, 0.2219, 0.2052], ["Lu", 0.1084, 0.5972, 0.1657], ["O", 0.1667, 0.2187, 0.4202], ["O", 0.2944, 0.49, 0.1823], ["Lu", 0.7897, 0.6784, 0.2011], ["O", 0.2838, 0.4483, 0.4453], ["O", 0.853, 0.2235, 0.0069], ["Lu", 0.9085, 0.3757, 0.1336], ["O", 0.0756, 0.1657, 0.8786], ["O", 0.9758, 0.8324, 0.6202], ["O", 0.7196, 0.7598, 0.0178], ["O", 0.3683, 0.7352, 0.3481], ["O", 0.6843, 0.9195, 0.5291], ["O", 0.4235, 0.7565, 0.8522], ["O", 0.2939, 0.2232, 0.1916], ["Lu", 0.0215, 0.6599, 0.714], ["Lu", 0.303, 0.8587, 0.2], ["Lu", 0.5695, 0.8587, 0.0832], ["O", 0.9547, 0.6902, 0.0961], ["O", 0.6252, 0.29, 0.9348], ["O", 0.6154, 0.146, 0.6941], ["O", 0.7578, 0.1217, 0.4319], ["Lu", 0.4944, 0.8352, 0.4821], ["O", 0.842, 0.6011, 0.5868], ["Lu", 0.1945, 0.3528, 0.2837], ["Sc", 0.6106, 0.46, 0.9654], ["O", 0.5528, 0.4741, 0.1367], ["O", 0.6595, 0.4173, 0.5697], ["O", 0.0318, 0.468, 0.2764], ["Lu", 0.1589, 0.3726, 0.5667], ["Lu", 0.5397, 0.9916, 0.769], ["O", 0.8442, 0.0049, 0.7718], ["Sc", 0.6425, 0.3892, 0.2635], ["Lu", 0.8409, 0.6194, 0.9381], ["Lu", 0.3549, 0.3523, 0.7966], ["O", 0.7851, 0.2792, 0.2376], ["Lu", 0.0313, 0.0139, 0.736], ["Lu", 0.0274, 0.8612, 0.4435], ["O", 0.6833, 0.5424, 0.8213], ["Lu", 0.6824, 0.1642, 0.0841], ["O", 0.536, 0.9718, 0.3609], ["O", 0.7759, 0.5297, 0.3291], ["Lu", 0.0045, 0.1139, 0.0356], ["Sc", 0.3941, 0.3508, 0.0935], ["O", 0.775, 0.5036, 0.0697], ["O", 0.4194, 0.4831, 0.9421], ["O", 0.6751, 0.0039, 0.1755], ["O", 0.048, 0.4454, 0.0334], ["Lu", 0.9094, 0.2075, 0.3769], ["Lu", 0.466, 0.6133, 0.2385], ["O", 0.8677, 0.3013, 0.7495], ["O", 0.6063, 0.6942, 0.5622], ["Lu", 0.321, 0.6495, 0.9524], ["O", 0.1099, 0.5737, 0.5665], ["Lu", 0.2594, 0.6401, 0.4711], ["Lu", 0.3003, 0.0941, 0.5278], ["Sc", 0.1377, 0.0862, 0.2802], ["Lu", 0.2771, 0.8502, 0.7459], ["Lu", 0.7795, 0.8099, 0.6418], ["Lu", 0.0334, 0.3583, 0.8591], ["O", 0.3711, 0.0049, 0.8309], ["O", 0.3647, 0.7449, 0.6047], ["O", 0.5343, 0.4835, 0.375], ["O", 0.3368, 0.2495, 0.9514], ["Lu", 0.7282, 0.9376, 0.3438], ["O", 0.4506, 0.9874, 0.589], ["O", 0.8626, 0.7883, 0.3594], ["Lu", 0.9575, 0.5445, 0.4325], ["O", 0.6565, 0.0296, 0.9322], ["O", 0.6249, 0.7547, 0.2483], ["O", 0.4375, 0.485, 0.6878], ["O", 0.9158, 0.9519, 0.0237], ["Lu", 0.4462, 0.112, 0.2669], ["O", 0.5382, 0.2481, 0.1783], ["O", 0.4248, 0.7338, 0.1031], ["O", 0.1685, 0.9818, 0.6061], ["O", 0.6493, 0.828, 0.7696], ["Sc", 0.6086, 0.0956, 0.5214], ["O", 0.2842, 0.0014, 0.3445], ["O", 0.1735, 0.3981, 0.758], ["Sc", 0.7918, 0.4528, 0.698], ["O", 0.1747, 0.7054, 0.828], ["O", 0.9695, 0.3639, 0.4909], ["O", 0.9066, 0.7684, 0.8419], ["O", 0.3245, 0.2658, 0.622], ["O", 0.473, 0.1997, 0.4449]]}, "run_times": ["r²SCAN and HSE06 on the channel's crystal in our DFT code (4 atoms): 11 s on 16 vCPUs (Intel Xeon).", "melt, quench and vibrations of the glass with PET-MAD, 6 runs (100 atoms): 2,195 to 3,966 s each on 4 vCPUs (AMD EPYC).", "r²SCAN relaxation of the glass in our DFT code, 6 runs (100 atoms): 201 to 616 s each on 16 vCPUs (AMD EPYC, Intel Xeon).", "levels of the glass in our DFT code, once with HSE06 and twice with dielectric-dependent PBE0, 6 runs (100 atoms): 675 to 823 s each on 16 vCPUs (Intel Xeon).", "melt and quench of the insulator on the channel with PET-MAD, 10 runs (277 atoms): 797 to 1,746 s each on 16 vCPUs (AMD EPYC, Intel Xeon).", "r²SCAN relaxation of the stack in our DFT code, 10 runs (367 atoms): 353 to 829 s each on 16 vCPUs (AMD EPYC, Intel Xeon)."]}